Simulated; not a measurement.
{"film": "hydrogenated amorphous carbon (a-C:H) with 36% H", "guest": "Mo", "method": "Plane-wave PAW DFT in our DFT code, at Γ, in fixed periodic cells with one added atom of the guest. Many starts were proposed by a learned potential, and r²SCAN found every structure here, with a cutoff of 330 eV, coarse grids and a held total spin. Energies are single points at those structures, with a free spin and the program's search for lower electronic states, in r²SCAN, r²SCAN+rVV10 and PBEsol at 570 eV, and in HSE06 and DD-PBE0 at 510 eV. (The cutoffs are smooth, and the program's warnings quote their upper ends, 10% higher.) Another method may prefer another site, spin or path than r²SCAN's. DD-PBE0 is PBE0 with 1/ε∞ of exact exchange, here 0.27. A full shell with a wide gap was tested for a magnetic state only in r²SCAN. There is no spin–orbit coupling, and no thermal or zero-point term. A cell's highest filled and lowest empty Kohn–Sham levels are given where they lie at the guest, shifted for its images, which can put them outside the gap.", "cells": "The film is modelled by 5 periodic cells, with no surface, which were chosen from 12 for a low energy and a wide gap. Each was built from chosen groups, with no dangling bond, by Wooten, Winer and Weaire's bond switching on our own rough springs, at a chosen 1.75 g/cm³, so its chemistry is assumed, and a deposited film has more defects. The learned potential PET-MAD-S 1.6 then relaxed each, with or without a brief anneal, and kept whichever of 20 or more local disturbances lowered it, and r²SCAN+rVV10 relaxed it to zero stress. This record uses 2 of them.", "check_against_measurements": "We found no measured energy of solution or charge level to check these against. Ten ions' bonds in silica, two silicate glasses and As₂Se₃ were a mean of 3.7% from those in X-ray absorption, and mostly too long, which missed our mark of 3%. The measured ions have compensating charges nearby, which these lack, and six are in a glass of another composition.", "known_errors": "Cells scatter by a median 0.14 eV, and in 10 trials another seed's first search moved the stablest energy by a mean of 0.15 eV (each about 6% of a typical one), and at worst by 0.65 eV. In cells four times as large, 9 energies at charge +1 moved by a mean of 0.02 eV (about 1%), 16 at +2 by 0.10 eV (2%), and 10 at higher charges by 0.25 eV (5%), and at worst by 0.53 eV. About a tenth of charged sites have a potential that is centred away from the guest, and can be further off. VASP's r²SCAN, at the same structures, differed from 21 energies of solution by a mean of 0.04 eV (1.5%). A search twice as hard found a site over 0.1 eV lower for 16 of 81 charges, and ended that much higher for 3. Real films have rarer and deeper sites, and other defects, than a few small cells do, and their density may differ.", "film_alone": {"atoms_in_a_cell": {"C": 96, "H": 54}, "density_g_per_cm3": 1.75, "r²SCAN_permittivity_at_Γ_as_a_median_of_three_cells": {"static": 3.82, "optical": 3.73}, "gap_at_Γ_eV": {"r²SCAN": 2.42, "r²SCAN+rVV10": 2.41, "PBEsol": 2.22, "HSE06": 3.15, "DD-PBE0": 4.03}}, "definitions": "An energy of solution is that of moving one atom from its own crystal (bcc Mo, relaxed in each semilocal method on a dense mesh), or from the vacuum, to the lowest site found in a cell. Any electrons go to or from the middle of that method's gap. A real contact sets another Fermi level, and each eV higher adds the charge × 1 eV, so a negative energy needn't mean that the metal dissolves. A charge is the whole cell's, and needn't be the guest's oxidation state. Its images are corrected by Kumagai and Oba's scheme. Charges from 0 to +2 were tried. A learned potential relaxed over 100 starts in a cell, in its voids and its bonds, and at each charge r²SCAN relaxed the lowest few and some others. In cell 2 r²SCAN also started from low sites found there for Al. The guest replaces no atom, so a slow reaction with the film could end lower. A charge has values only if r²SCAN leaves no loose electron, hole or spin in the film in at least half of the cells, though the film's own bonds may take up or give a pair of electrons. A level under 0 or over the gap lies in a band. Two of the film's atoms count as bonded up to 0.33 Å over their covalent radii's sum, unless both are Si, Ge, B or P and they share two or more N, O or C neighbours. A bond is listed as broken or made only if their distance also changes by over 0.5 Å, and a metal's contacts with metals, Si or Ge aren't listed.", "stablest_charge_at_mid-gap": {"r²SCAN": "0", "r²SCAN+rVV10": "0", "PBEsol": "0", "HSE06": "0", "DD-PBE0": "0"}, "its_mean_energy_of_solution_eV": {"from_its_crystal": {"r²SCAN": 1.91, "r²SCAN+rVV10": 1.85, "PBEsol": 2.01}, "from_the_free_atom": {"r²SCAN": -3.71, "r²SCAN+rVV10": -4.13, "PBEsol": -5.1, "HSE06": -3.16, "DD-PBE0": -3.08}}, "references'_moments_μB": {"the_free_atom": 6.0}, "mean_charge_levels_over_the_valence_edge_eV": {"r²SCAN": {"+2/+1": -0.96, "+1/0": -0.22}, "r²SCAN+rVV10": {"+2/+1": -0.96, "+1/0": -0.2}, "PBEsol": {"+2/+1": -1.15, "+1/0": 0.01}, "HSE06": {"+2/+1": -0.85, "+1/0": 0.46}, "DD-PBE0": {"+2/+1": -0.45, "+1/0": 0.92}}, "methods_agree_on": {"the_stablest_charge": true, "the_sign_from_its_crystal": true, "the_sign_from_the_free_atom": true}, "by_charge": {"0": {"mean_from_its_crystal_eV": {"r²SCAN": 1.91, "r²SCAN+rVV10": 1.85, "PBEsol": 2.01}, "mean_from_the_free_atom_eV": {"r²SCAN": -3.71, "r²SCAN+rVV10": -4.13, "PBEsol": -5.1, "HSE06": -3.16, "DD-PBE0": -3.08}, "r²SCAN_lowest_sites": {"cell 1": {"from_its_crystal_eV": 2.32, "film's_bonds_changed": {"broken": {"C–H": 3}, "made": {"C–H": 1}}, "neighbours_Å": "H 1.67, H 1.76, C 1.98, C 2.01, C 2.14, C 2.17, H 2.34", "guest's_Bader_charge_e": 1.44, "cell's_moment_μB": 0, "lowest_empty_level": {"over_the_film's_valence_edge_eV": 2.08, "share_on_the_guest": 0.36}, "atoms_within_3.6_Å_of_the_guest_xyz": "H -1.41 0.88 -0.19; H 1.63 0.53 0.38; C -0.58 -1.88 0.26; C -0.71 -1.24 1.42; C -0.23 0.12 -2.12; C 0.54 -1.05 -1.82; H 0.32 2.32 0.09; H 0.28 1.09 -2.13; H 2.38 -1.48 -0.83; C 2.05 -1.15 -1.82; H -0.20 2.53 1.78; H 2.47 -0.15 -1.92; C -0.77 -2.95 -0.76; C -0.35 -2.27 -2.15; C -0.84 -1.09 2.83; C 0.15 3.06 0.89; H -2.29 2.26 0.00; H -0.61 1.07 3.07; C -1.32 -0.10 -3.17; H -2.81 0.18 2.10"}, "cell 2": {"from_its_crystal_eV": 1.5, "film's_bonds_changed": {"broken": {"C–C": 2, "C–H": 1}, "made": {"C–H": 1}}, "neighbours_Å": "C 2.10, C 2.18, C 2.18, C 2.23, C 2.26, C 2.29, C 2.29, C 2.34, C 2.36", "guest's_Bader_charge_e": 1.35, "cell's_moment_μB": 0.0, "guest's_Hirshfeld_moment_μB": 0.61, "lowest_empty_level": {"over_the_film's_valence_edge_eV": 1.38, "share_on_the_guest": 0.34}, "atoms_within_3.6_Å_of_the_guest_xyz": "C -0.31 2.06 -0.29; C 0.07 1.51 -1.57; C -1.96 -0.76 -0.59; C 0.89 1.97 0.51; C -1.47 1.65 0.45; C 1.28 0.13 1.89; C -1.11 -1.19 -1.62; C 0.32 -0.90 2.13; C 1.45 1.14 -1.47; H -2.08 -1.49 0.19; H 1.14 -2.22 0.74; C -0.97 -0.49 2.40; C -0.24 -2.28 -1.38; C 1.02 1.70 2.02; H -0.57 1.42 -2.43; H -1.11 -0.74 -2.60; C 0.55 -2.34 1.67; C 2.08 2.06 -0.44; H -1.04 0.50 2.79; H 1.99 0.76 -2.32; H 1.18 -0.77 -2.88; H 3.00 -0.79 -0.82; C -3.20 0.08 -0.71; C -2.93 1.50 -0.04; C -1.45 2.39 1.77; C -0.78 -3.05 1.23; C 2.75 -0.09 2.03; C -2.16 -1.25 2.39; C -0.24 2.20 2.68; C -0.71 -3.39 -0.35"}}}, "+1": {"mean_from_its_crystal_eV": {"r²SCAN": 3.33, "r²SCAN+rVV10": 3.26, "PBEsol": 3.11}, "mean_from_the_free_atom_eV": {"r²SCAN": -2.28, "r²SCAN+rVV10": -2.73, "PBEsol": -4.01, "HSE06": -2.04, "DD-PBE0": -1.98}, "r²SCAN_lowest_sites": {"cell 1": {"from_its_crystal_eV": 3.89, "charge_correction_in_that_eV": 0.48, "film's_bonds_changed": "none", "neighbours_Å": "C 2.05, C 2.07, C 2.16, C 2.17, C 2.18, C 2.89", "guest's_Bader_charge_e": 1.27, "cell's_moment_μB": 1.0, "guest's_Hirshfeld_moment_μB": 0.69, "lowest_empty_level": {"over_the_film's_valence_edge_eV": -0.05, "share_on_the_guest": 0.38}, "atoms_within_3.6_Å_of_the_guest_xyz": "C 1.39 0.06 1.51; C -0.48 -1.15 -1.65; C 1.02 1.91 -0.09; C 1.89 0.94 0.50; C 1.55 -1.26 0.87; C 0.27 0.50 2.28; H -1.37 -0.56 -1.92; C 0.75 -0.95 -2.27; C -0.32 1.72 2.03; C 0.03 2.58 0.81; C -0.69 -2.55 -1.13; C -0.97 -2.70 0.38; H -2.82 -0.81 -0.02; H 0.40 0.99 -2.79; C -1.23 2.77 -0.06; H -1.02 2.66 -1.12; H -0.11 -0.12 3.09; C 2.86 -1.22 0.08; C 3.15 0.35 -0.05; C 1.25 -2.53 1.59; C 1.44 2.69 -1.34; C -2.06 -2.38 1.14; H 0.91 2.34 -2.22; C 1.63 -2.19 -2.07; C 0.73 0.13 -3.37"}, "cell 2": {"from_its_crystal_eV": 2.78, "charge_correction_in_that_eV": 0.47, "film's_bonds_changed": {"made": {"C–C": 1}}, "neighbours_Å": "C 2.07, H 2.10, H 2.11, C 2.15, C 2.17, C 2.24, C 2.27, C 2.28, H 2.38", "guest's_Bader_charge_e": 1.35, "cell's_moment_μB": 1.0, "guest's_Hirshfeld_moment_μB": 0.68, "lowest_empty_level": {"over_the_film's_valence_edge_eV": 0.1, "share_on_the_guest": 0.37}, "atoms_within_3.6_Å_of_the_guest_xyz": "C -0.76 -0.15 1.92; H 0.23 -1.80 1.05; H 2.08 -0.18 -0.33; C -1.90 -0.55 -0.86; C 0.61 1.81 -1.02; C -0.82 1.85 -0.97; C -1.16 -1.76 -0.84; C -1.17 1.92 0.41; C 0.33 0.85 2.19; H 0.21 -0.18 -2.37; C 0.05 2.26 1.13; C -0.39 -1.66 2.00; H -2.13 -0.13 -1.83; C -2.28 0.22 1.64; H 1.11 1.72 -1.98; C 1.15 2.64 0.12; C -2.88 -0.35 0.25; C 2.93 -0.11 0.37; H -1.50 1.81 -1.81; C 0.42 -1.17 -2.79; C -0.60 -2.13 -2.17; C 1.76 0.53 2.55; C -2.41 1.73 1.25; C 2.75 0.90 1.45; C -1.69 -2.86 0.19; C 1.88 -1.46 -2.36; H 3.07 -1.11 0.81; H 1.88 -0.53 2.81; C -1.71 -2.45 1.74; C 0.09 2.29 2.61; C 2.45 2.36 0.90; H -3.25 -1.34 0.45; H 2.01 -2.37 -1.77"}}}, "+2": {"mean_from_its_crystal_eV": {"r²SCAN": 5.51, "r²SCAN+rVV10": 5.43, "PBEsol": 5.37}, "mean_from_the_free_atom_eV": {"r²SCAN": -0.11, "r²SCAN+rVV10": -0.56, "PBEsol": -1.75, "HSE06": 0.38, "DD-PBE0": 0.48}, "r²SCAN_lowest_sites": {"cell 1": {"from_its_crystal_eV": 6.15, "charge_correction_in_that_eV": 1.67, "film's_bonds_changed": {"broken": {"C–C": 1}}, "neighbours_Å": "C 2.01, C 2.13, C 2.20, H 2.27, C 2.29, C 2.34", "guest's_Bader_charge_e": 1.46, "cell's_moment_μB": 2.0, "guest's_Hirshfeld_moment_μB": 1.43, "atoms_within_3.6_Å_of_the_guest_xyz": "C -1.29 1.45 -0.50; C 0.74 -0.44 1.94; C 1.85 1.18 -0.14; H -0.46 -1.16 -1.89; C 0.56 0.99 1.99; C 1.15 1.78 0.99; C 0.42 -1.76 -1.57; C 1.91 -0.87 1.21; H -2.02 -1.52 -0.06; H -1.29 1.51 -1.61; C 2.57 0.06 0.34; H 0.26 -1.08 2.67; C -1.81 2.55 0.13; H 1.21 0.23 -2.88; H 1.68 1.56 -2.23; H -2.66 -0.45 1.85; C 2.24 1.96 -1.39; C 1.54 -1.70 -2.36; C 2.43 -2.11 0.90; C 0.12 -3.19 -1.13; C -2.47 -2.26 0.63; H -2.32 1.68 1.93; C -0.33 1.57 3.07; C -0.21 -3.45 0.34; H -1.20 0.91 3.16; C -1.30 -3.14 1.10"}, "cell 2": {"from_its_crystal_eV": 4.86, "charge_correction_in_that_eV": 1.79, "film's_bonds_changed": "none", "neighbours_Å": "H 2.01, H 2.10, C 2.13, C 2.14, C 2.24, C 2.26, H 2.29, C 2.33, C 2.33, C 2.40", "guest's_Bader_charge_e": 1.34, "cell's_moment_μB": 0, "lowest_empty_level": {"over_the_film's_valence_edge_eV": -1.49, "share_on_the_guest": 0.31}, "atoms_within_3.6_Å_of_the_guest_xyz": "H 1.96 -0.17 -0.39; H 0.08 -1.83 1.03; C -0.91 -0.21 1.92; C 0.47 1.80 -1.06; C -2.01 -0.57 -0.80; C -0.95 1.79 -1.00; H 0.09 -0.23 -2.28; C -1.31 1.89 0.38; C 0.19 0.72 2.21; C -1.36 -1.81 -0.81; C -0.12 2.29 1.08; C -0.55 -1.71 2.00; C 1.01 2.61 0.10; C 2.78 -0.14 0.37; H 0.98 1.72 -2.01; H -2.21 -0.13 -1.77; C -2.42 0.18 1.65; C 0.30 -1.23 -2.71; H -1.62 1.74 -1.84; C -3.01 -0.40 0.28; C 1.62 0.45 2.58; C 2.60 0.86 1.46; C -0.72 -2.18 -2.11; H 2.87 -1.16 0.78; C 1.76 -1.53 -2.29; C -2.54 1.68 1.24; C 2.31 2.31 0.89; C -0.04 2.23 2.56; H 1.79 -0.60 2.83; C -1.86 -2.91 0.21; H 1.89 -2.43 -1.70; C -1.86 -2.50 1.75"}}}}, "doubts": ["Some of these results are doubtful; see the notes after them."], "notes_on_the_results": {"doubts": ["No lower charge than the stablest was tried.", "At charge 0 in cell 2, the state in r²SCAN, r²SCAN+rVV10, PBEsol, HSE06 and DD-PBE0 has a moment of about 0 μB, but the structure was found with 2.", "At charge 0 in cell 2, the program questions the state or energy in r²SCAN, r²SCAN+rVV10 and PBEsol (cancelled_moments).", "At charge 0 in cell 2, the charge may only just stay at the guest, as it didn't in the search's first look, which can have been at another site.", "At charge +2 in cell 1, in r²SCAN, r²SCAN+rVV10, PBEsol, HSE06 and DD-PBE0, a hole lies in the film, or in a new bond between its anions.", "At charge +2, the cells' sites rank quite differently in PBEsol than in r²SCAN, so the mean there is probably too high, and its levels unsure."]}, "run_times": ["the guest's starting places, by geometry alone, 2 runs: 29 to 61 s each on 4 vCPUs (Intel Xeon).", "relaxations with a learned potential, and not DFT, 12 runs (151 atoms): 6 to 66 s each on one shared H100.", "relaxations at each charge, in r²SCAN at the searches' cutoff, in our DFT code, 2 runs (151 atoms): 1,661 to 2,148 s each on 16 vCPUs (Intel Xeon 6975P-C).", "relaxations at each charge, in r²SCAN at the searches' cutoff, in our DFT code, 4 runs (151 atoms): 234 to 705 s each on 4 vCPUs (AMD EPYC 9755).", "single points in r²SCAN, then r²SCAN+rVV10, then PBEsol, with the search for lower states, in our DFT code, 8 runs (150 to 151 atoms): 64 to 286 s each on 8 vCPUs (AMD EPYC, Intel Xeon, Intel Xeon 6975P-C).", "single points in HSE06, then DD-PBE0, with the search for lower states, in our DFT code, 2 runs (150 atoms): 14 s each on one H200.", "relaxations of the film with the guest taken out, in r²SCAN at the searches' cutoff, in our DFT code, 2 runs (150 atoms): 192 to 337 s each on 4 vCPUs (AMD EPYC, AMD EPYC 9755).", "single points in r²SCAN, with the search for lower states, in our DFT code, 2 runs (150 atoms): 76 to 329 s each on 8 vCPUs (AMD EPYC 9755, Intel Xeon).", "single points in HSE06, then DD-PBE0, with the search for lower states, in our DFT code, 6 runs (151 atoms): 22 to 29 s each on one H100.", "the free atom in r²SCAN, in our DFT code (1 atoms): 24 s on 8 vCPUs (AMD EPYC).", "the free atom in r²SCAN+rVV10, in our DFT code (1 atoms): 32 s on 8 vCPUs (AMD EPYC).", "the free atom in PBEsol, in our DFT code (1 atoms): 15 s on 8 vCPUs (AMD EPYC).", "the free atom in HSE06, in our DFT code (1 atoms): 23 s on 8 vCPUs (AMD EPYC).", "the free atom in DD-PBE0, in our DFT code (1 atoms): 92 s on 8 vCPUs (Intel Xeon).", "the guest's own crystal, relaxed in r²SCAN, in our DFT code (1 atoms): 11 s on 8 vCPUs (AMD EPYC).", "the guest's own crystal, relaxed in r²SCAN+rVV10, in our DFT code (1 atoms): 14 s on 8 vCPUs (AMD EPYC).", "the guest's own crystal, relaxed in PBEsol, in our DFT code (1 atoms): 8 s on 8 vCPUs (AMD EPYC)."]}